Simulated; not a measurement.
{"formula": "CaLa4Te5", "space_group": "I4/mmm", "property": "electric field gradients and quadrupole couplings", "method": {"name": "r²SCAN+rVV10", "program": "dft", "known_error": "In our tests on 74 crystals, 83 quadrupole couplings of various elements lay typically 10% from the measured ones, and within 25% four times in five, though small ones can be far off."}, "notes": ["The gradients are for atoms at rest. Vzz is the tensor's principal value of largest size. A coupling is the size of eQVzz/h, for the isotope's tabulated quadrupole moment Q (Stone, IAEA, INDC(NDS)-0833, 2021). A site's number counts its element's sites in the structure's order.", "Spin–orbit coupling is left out, which can move the gradients at and beside Te. In our tests it moved some heavy elements' by next to nothing, and Bi's in Bi₂Se₃ by over half."], "caution": "Some of these results are doubtful; see the notes after them.", "structure": {"cell": {"a": 4.549, "c": 32.275}, "sites": [["Ca", "2a", 0, 0, 0], ["La", "4e", 0, 0, 0.1985], ["La", "4e", 0, 0, 0.3986], ["Te", "2b", 0, 0, 0.5], ["Te", "4e", 0, 0, 0.0972], ["Te", "4e", 0, 0, 0.2989]], "relaxed_in": "r²SCAN+rVV10", "starting_structure": "a calculated one from the Alexandria database"}, "values": {"sites": {"Ca": {"Vzz_1e21_V_per_m2": -0.29, "asymmetry": 0.0, "isotope": "43Ca", "quadrupole_coupling_size_MHz": 0.285, "highest_NQR_line_MHz": 0.061}, "La1": {"Vzz_1e21_V_per_m2": 1.31, "asymmetry": 0.0, "Vzz_axis": "along c (towards a neighbouring Te)", "isotope": "139La", "quadrupole_coupling_size_MHz": 6.51, "highest_NQR_line_MHz": 1.4}, "La2": {"Vzz_1e21_V_per_m2": 1.04, "asymmetry": 0.0, "Vzz_axis": "along c (towards a neighbouring Te)", "isotope": "139La", "quadrupole_coupling_size_MHz": 5.2, "highest_NQR_line_MHz": 1.11}, "Te1": {"Vzz_1e21_V_per_m2": -1.46, "asymmetry": 0.0}, "Te2": {"Vzz_1e21_V_per_m2": 2.21, "asymmetry": 0.0}, "Te3": {"Vzz_1e21_V_per_m2": 0.61, "asymmetry": 0.0}}}, "ground_state": {"method": "r²SCAN+rVV10", "program": "dft", "energy_above_hull_meV_per_atom": 14, "magnetic_order": "none"}, "notes_on_the_results": {"notes": ["At La2, a coarser mesh of k-points changes the gradient by 8%.", "At Ca, Te1, Te2 and Te3, a coarser mesh of k-points may change the gradient by up to a quarter, or by 0.04 × 10²¹ V/m² where it is small."]}, "run_times": {"this_property": ["r²SCAN+rVV10 single point with electric field gradients, 2 runs (10 atoms): 19 s (675 k-points) and 25 s (1,323 k-points) on 16 vCPUs (AMD EPYC)."]}}